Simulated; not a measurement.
{"series": "Core levels of the products of the adsorption of the compounds MF3 on Ru(0001), with a quarter layer of O in hcp hollows (2×2)", "what_changes": "the central atom M", "about": "These values are gathered from the members' own records, and the series may have further members that aren't given here. A pair of members is compared in the methods that have both. The methods disagree on it if two put it in opposite orders, each by more than any stated margin, and it's otherwise too close to tell if one is within that margin. Signs are counted likewise. A percentage is null where the mean size is within the margin. Agreement between methods doesn't show that they're right.", "quantities": [{"quantity": "F 1s binding energy from the Fermi level, in eV", "methods_and_checks": ["Plane-wave PAW DFT in VASP 6.6.1, as the difference of total energies with and without a core hole, corrected on a surface for the hole's periodic images. Each functional takes the same structure, which r²SCAN+rVV10 in our DFT code relaxed, mostly from a learned potential's proposal. Each element's binding energies are tied to one measured line, so the functionals' agreement on their size shows little, and it's their changes between members that test them. The runs have a frozen core, and on our test molecules r²SCAN's 2p shifts of Al, Si, P and S were on average 6 to 7% larger than all-electron PySCF's, by up to 0.6 eV, and some metals' were off by as large a share or more. A small shift whose initial- and final-state parts nearly cancel can be off by a larger one. A member with unlike atoms of an element gives the sort that its note names. Unless the quantity names an element, that atom can be of another element from one member to the next, as the one that binds comes first. Outside metals each face has its own zero, its vacuum level, so a change of binding energy between faces includes that of their potentials, and spectra wouldn't show it as it stands. Members can differ in their site and coverage, and their own records have the known errors."], "members": [{"member": "NF3", "note": "1s of F, bonded to 3 Ru of the surface; its sort is unchecked against measurements", "r²SCAN": 683.0, "RPBE": 683.05, "PBEsol": 683.19}, {"member": "ClF3", "note": "1s of F, bonded to Ru of the surface; its sort is unchecked against measurements", "r²SCAN": 681.97, "RPBE": 682.08, "PBEsol": 682.18}], "agreement": {"margin": 0.1, "all methods": {"on_each_member's_sign": {"agree": 2, "disagree": 0}, "on_each_pair's_order": {"agree": 1, "disagree": 0}}, "RPBE against r²SCAN": {"on_each_member's_sign": {"agree": 2, "disagree": 0}, "on_each_pair's_order": {"agree": 1, "disagree": 0}, "mean_difference": 0.08, "mean_absolute_difference_as_percent_of_the_mean_size": 0.0, "mean_absolute_difference_in_changes_between_members_as_percent_of_their_mean_size": 5.8}, "PBEsol against r²SCAN": {"on_each_member's_sign": {"agree": 2, "disagree": 0}, "on_each_pair's_order": {"agree": 1, "disagree": 0}, "mean_difference": 0.2, "mean_absolute_difference_as_percent_of_the_mean_size": 0.0, "mean_absolute_difference_in_changes_between_members_as_percent_of_their_mean_size": 1.9}}}, {"quantity": "shift of the named atom's line from the free molecule's, in eV", "methods_and_checks": ["Plane-wave PAW DFT in VASP 6.6.1, as the difference of total energies with and without a core hole, corrected on a surface for the hole's periodic images. Each functional takes the same structure, which r²SCAN+rVV10 in our DFT code relaxed, mostly from a learned potential's proposal. Each element's binding energies are tied to one measured line, so the functionals' agreement on their size shows little, and it's their changes between members that test them. The runs have a frozen core, and on our test molecules r²SCAN's 2p shifts of Al, Si, P and S were on average 6 to 7% larger than all-electron PySCF's, by up to 0.6 eV, and some metals' were off by as large a share or more. A small shift whose initial- and final-state parts nearly cancel can be off by a larger one. A member with unlike atoms of an element gives the sort that its note names. Unless the quantity names an element, that atom can be of another element from one member to the next, as the one that binds comes first. Outside metals each face has its own zero, its vacuum level, so a change of binding energy between faces includes that of their potentials, and spectra wouldn't show it as it stands. Members can differ in their site and coverage, and their own records have the known errors."], "members": [{"member": "NF3", "note": "1s of F, bonded to 3 Ru of the surface; counted from free NF3's F bonded to N; its sort is unchecked against measurements", "r²SCAN": -6.59, "RPBE": -6.52, "PBEsol": -6.28}, {"member": "ClF3", "note": "2p3/2 of Cl, bonded to 3 Ru of the surface; counted from free ClF3's Cl bonded to 3 F; its sort is unchecked against measurements", "r²SCAN": -9.09, "RPBE": -8.86, "PBEsol": -8.58}], "agreement": {"margin": 0.1, "all methods": {"on_each_member's_sign": {"agree": 2, "disagree": 0}, "on_each_pair's_order": {"agree": 1, "disagree": 0}}, "RPBE against r²SCAN": {"on_each_member's_sign": {"agree": 2, "disagree": 0}, "on_each_pair's_order": {"agree": 1, "disagree": 0}, "mean_difference": 0.15, "mean_absolute_difference_as_percent_of_the_mean_size": 1.9, "mean_absolute_difference_in_changes_between_members_as_percent_of_their_mean_size": 6.4}, "PBEsol against r²SCAN": {"on_each_member's_sign": {"agree": 2, "disagree": 0}, "on_each_pair's_order": {"agree": 1, "disagree": 0}, "mean_difference": 0.41, "mean_absolute_difference_as_percent_of_the_mean_size": 5.2, "mean_absolute_difference_in_changes_between_members_as_percent_of_their_mean_size": 8.0}}}, {"quantity": "shift from the substrate's own line, of a surface atom that the species has changed, in eV", "methods_and_checks": ["Plane-wave PAW DFT in VASP 6.6.1, as the difference of total energies with and without a core hole, corrected on a surface for the hole's periodic images. Each functional takes the same structure, which r²SCAN+rVV10 in our DFT code relaxed, mostly from a learned potential's proposal. Each element's binding energies are tied to one measured line, so the functionals' agreement on their size shows little, and it's their changes between members that test them. The runs have a frozen core, and on our test molecules r²SCAN's 2p shifts of Al, Si, P and S were on average 6 to 7% larger than all-electron PySCF's, by up to 0.6 eV, and some metals' were off by as large a share or more. A small shift whose initial- and final-state parts nearly cancel can be off by a larger one. A member with unlike atoms of an element gives the sort that its note names. Unless the quantity names an element, that atom can be of another element from one member to the next, as the one that binds comes first. Outside metals each face has its own zero, its vacuum level, so a change of binding energy between faces includes that of their potentials, and spectra wouldn't show it as it stands. Members can differ in their site and coverage, and their own records have the known errors."], "members": [{"member": "NF3", "note": "3d5/2 of surface Ru bonded to 9 Ru, and to F of the species; its sort is unchecked against measurements", "r²SCAN": 0.04, "RPBE": 0.05, "PBEsol": 0.08}, {"member": "ClF3", "note": "3d5/2 of surface Ru bonded to 9 Ru, and to F of the species; its sort is unchecked against measurements", "r²SCAN": 0.04, "RPBE": 0.05, "PBEsol": 0.07}], "agreement": {"margin": 0.1, "all methods": {"on_each_member's_sign": {"agree": 0, "disagree": 0, "too_close_to_tell": 2}, "on_each_pair's_order": {"agree": 0, "disagree": 0, "too_close_to_tell": 1}}, "RPBE against r²SCAN": {"on_each_member's_sign": {"agree": 0, "disagree": 0, "too_close_to_tell": 2}, "on_each_pair's_order": {"agree": 0, "disagree": 0, "too_close_to_tell": 1}, "mean_difference": 0.01, "mean_absolute_difference_as_percent_of_the_mean_size": null, "mean_absolute_difference_in_changes_between_members_as_percent_of_their_mean_size": null}, "PBEsol against r²SCAN": {"on_each_member's_sign": {"agree": 0, "disagree": 0, "too_close_to_tell": 2}, "on_each_pair's_order": {"agree": 0, "disagree": 0, "too_close_to_tell": 1}, "mean_difference": 0.035, "mean_absolute_difference_as_percent_of_the_mean_size": null, "mean_absolute_difference_in_changes_between_members_as_percent_of_their_mean_size": null}}}]}